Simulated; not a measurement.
{"formula": "La2O2(CN2)", "space_group": "P-3m1", "property": "electronic permittivity and Born charges", "method": {"name": "HSE06 perturbation theory, with the ions held, on the structure from r²SCAN", "program": "dft", "known_error": "In our tests of HSE06 on 19 crystals without moments, the electronic permittivity was typically 2% from the measured one, and at worst 35% too low."}, "notes": ["The indices and the reflectance, at normal incidence, hold well below the gap and above the vibrations, and the polarisability is by Clausius and Mossotti's relation. A single permittivity is a mean over directions, and the single index and the reflectance follow from the mean electronic permittivity. The principal indices are listed lowest first, and the birefringence is their spread.", "Tensors have x along a and y in the plane of a and b, and a Born tensor is that of the atom at its site's listed position, with a row for each direction of the field.", "The structure's stability wasn't tested in HSE06.", "The remaining notes are on the crystal's structure and ground state.", "The gap in r²SCAN is typically 20 to 30% too narrow, by our tests."], "structure": {"cell": {"a": 3.999, "c": 8.404}, "sites": [["La", "2d", "1/3", "2/3", 0.3173], ["C", "1a", 0, 0, 0], ["O", "2d", "1/3", "2/3", 0.6034], ["N", "2c", 0, 0, 0.1462]], "relaxed_in": "r²SCAN", "starting_structure": "a calculated one, made by putting other elements into a structure from the Materials Project or the Crystallography Open Database and relaxing it with the learned potential PET-OMat"}, "values": {"electronic_permittivity": 3.74, "refractive_index": 1.93, "principal_refractive_indices": [1.838, 1.838, 2.115], "birefringence": 0.277, "reflectance_below_the_gap": 0.101, "electronic_polarisability_Å3_per_formula_unit": 13.3, "electronic_permittivity_tensor": [[3.38, 0, 0], [0, 3.38, 0], [0, 0, 4.48]], "born_charges_e": [{"site": "La", "mean": 4.08, "tensor": [[4.04, 0, 0], [0, 4.04, 0], [0, 0, 4.16]]}, {"site": "C", "mean": 1.75, "tensor": [[-0.2, 0, 0], [0, -0.2, 0], [0, 0, 5.64]]}, {"site": "O", "mean": -2.73, "tensor": [[-2.7, 0, 0], [0, -2.7, 0], [0, 0, -2.79]]}, {"site": "N", "mean": -2.22, "tensor": [[-1.24, 0, 0], [0, -1.24, 0], [0, 0, -4.19]]}]}, "ground_state": {"method": "r²SCAN", "program": "dft", "energy_above_hull_meV_per_atom": 0, "magnetic_order": "none"}, "run_times": {"this_property": ["HSE06 single point (7 atoms, 36 k-points): 5 s on 16 vCPUs (AMD EPYC).", "HSE06 DFPT permittivity and Born charges with their ground state (7 atoms, 36 k-points, further k-points of its own for the field's response): 19 s on 16 vCPUs (AMD EPYC).", "Together these used 6.4 vCPU-minutes."]}}